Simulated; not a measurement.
{"formula": "V3Ru3Pt2", "space_group": "Pmmm", "property": "magnetic ground state among collinear orders", "method": {"name": "r²SCAN", "program": "dft", "known_error": "On metals of V to Ni other than oxides and halides in our tests, it told rightly whether a magnet has a net moment or is an antiferromagnet in 82 of 96, made strong magnets' net moments 14% too large on average, and gave moments to 13 of 22 that have no magnetic order. Its competing phases and elements may have used any of our builds. Put on one zero, their energies agreed within 0.13 meV per atom in nine of ten, but about one magnetic run in fifty ended in another state."}, "notes": ["The moments are spins alone, and a site's is that within a sphere whose radius is about 0.4 of its atom's shortest bond.", "A label such as V1 counts that element's sites, in the structure's order.", "The values with spin–orbit coupling rest on a further run, with no atom moved and the spins started along c. All the others leave it out.", "The polarisation is averaged over about 0.1 eV.", "Moments that are too large can reverse the polarisation's sign, as they do in iron.", "In our tests r²SCAN made most magnetic metals' net moments too large, a few by over half. A weak moment can be several times too large, and even a large one may not be real."], "caution": "Some of these results are doubtful; see the notes after them.", "structure": {"cell": {"a": 3.716, "b": 3.846, "c": 7.756}, "sites": [["V", "1a", 0, 0, 0], ["V", "2r", 0, 0.5, 0.2661], ["Ru", "1c", 0, 0, 0.5], ["Ru", "1f", 0.5, 0.5, 0], ["Ru", "1h", 0.5, 0.5, 0.5], ["Pt", "2s", 0.5, 0, 0.2488]], "relaxed_in": "r²SCAN", "starting_structure": "a calculated one from the Alexandria database"}, "values": {"magnetic_order": "ferromagnetic", "kind_of_order_is_decided_in_this_method": true, "net_moment_μB_per_formula_unit": 1.49, "magnetisation_T": 0.16, "site_moments_μB": {"V1": 1.05, "V2": 0.59, "Ru1": -0.33, "Ru2": -0.34, "Ru3": -0.27}, "spin_polarisation_at_fermi_level_percent": 29, "with_spin_orbit": {"sizes_of_spin_moments_μB": {"V": {"from": 0.61, "to": 1.05}, "Ru": 0.32}, "net_spin_moment_μB_per_formula_unit": 1.5}, "without_it_on_the_same_k_points": {"sizes_of_spin_moments_μB": {"V": {"from": 0.62, "to": 1.06}, "Ru": 0.33}, "net_spin_moment_μB_per_formula_unit": 1.49}, "list_of_orders": [{"order": "parallel spins", "energy_meV_per_magnetic_atom": 0}, {"order": "spins opposed in all of the V2–V2 pairs at 3.63 Å, none of the V1–V1 pairs at 3.72 Å and none at 3.84 Å (0.2 to 1.0 μB on V)", "energy_meV_per_magnetic_atom": 8.1}, {"order": "spins opposed in none of the V2–V2 pairs at 3.63 Å, all of the V1–V1 pairs at 3.72 Å and none at 3.84 Å (0.4 to 0.9 μB on V)", "energy_meV_per_magnetic_atom": 9.4}]}, "ground_state": {"method": "r²SCAN", "program": "dft", "energy_above_hull_meV_per_atom": 46}, "notes_on_the_results": {"notes": ["By their coarse meshes of k-points, the list's energies can be several meV off.", "The opposed moments on Ru are too small to count in the order's name, and over 0.5 μB they would make it ferrimagnetic.", "This is the lowest state found from 19 collinear starts. The list's distances and energies, per V, are from rougher runs with fewer k-points, on the structure relaxed from parallel spins. With the two compared states relaxed and with the full k-points, the best other state lies 8.5 meV per V higher. The list leaves out further states, from +10.2 up."]}}